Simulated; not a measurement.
{"formula": "Ba3P14", "space_group": "P2_1/c", "property": "electric field gradients and quadrupole couplings", "method": {"name": "r²SCAN", "program": "dft", "known_error": "In our tests on 74 crystals, 83 quadrupole couplings of various elements lay typically 10% from the measured ones, and within 25% four times in five, though small ones can be far off."}, "notes": ["The gradients are for atoms at rest. Vzz is the tensor's principal value of largest size. A coupling is the size of eQVzz/h, for the isotope's tabulated quadrupole moment Q (Stone, IAEA, INDC(NDS)-0833, 2021). A site's number counts its element's sites in the structure's order.", "The remaining notes are on the crystal's structure and ground state.", "The gap in r²SCAN is typically 20 to 30% too narrow, by our tests."], "caution": "Some of these results are doubtful; see the notes after them.", "values": {"sites": {"Ba1": {"Vzz_1e21_V_per_m2": -6.36, "asymmetry": 0.35, "Vzz_axis": "at 15° to its shortest bond (to P)", "isotope": "137Ba", "quadrupole_coupling_size_MHz": 36.3, "highest_NQR_line_MHz": 18.5}, "Ba2": {"Vzz_1e21_V_per_m2": -3.03, "asymmetry": 0.92, "Vzz_axis": "at 47° to its shortest bond (to P)", "isotope": "137Ba", "quadrupole_coupling_size_MHz": 17.3, "highest_NQR_line_MHz": 9.78}, "P1": {"Vzz_1e21_V_per_m2": -7.04, "asymmetry": 0.74}, "P2": {"Vzz_1e21_V_per_m2": 10.3, "asymmetry": 0.88}, "P3": {"Vzz_1e21_V_per_m2": -7.93, "asymmetry": 0.56}, "P4": {"Vzz_1e21_V_per_m2": -7.86, "asymmetry": 0.61}, "P5": {"Vzz_1e21_V_per_m2": -9.43, "asymmetry": 0.1}, "P6": {"Vzz_1e21_V_per_m2": 10.5, "asymmetry": 1.0}, "P7": {"Vzz_1e21_V_per_m2": 11.1, "asymmetry": 0.9}}}, "structure": {"cell": {"a": 6.563, "b": 13.136, "c": 12.097, "beta": 122.28}, "sites": [["Ba", "2a", 0, 0, 0], ["Ba", "4e", 0.1783, 0.1518, 0.3841], ["P", "4e", 0.0534, 0.1512, 0.6494], ["P", "4e", 0.263, 0.2247, 0.1431], ["P", "4e", 0.2807, 0.011, 0.686], ["P", "4e", 0.296, 0.0864, 0.8557], ["P", "4e", 0.3732, 0.7141, 0.7258], ["P", "4e", 0.3884, 0.6815, 0.5525], ["P", "4e", 0.4083, 0.5632, 0.8142]], "relaxed_in": "r²SCAN", "starting_structure": "a measured one from the Crystallography Open Database"}, "ground_state": {"method": "r²SCAN", "program": "dft", "energy_above_hull_meV_per_atom": 0, "magnetic_order": "none"}, "notes_on_the_results": {"notes": ["Where the asymmetry is near 1, Vzz's sign and axis say little."]}, "run_times": {"this_property": ["r²SCAN single point with electric field gradients (34 atoms, 54 k-points): 14 s on 16 vCPUs (AMD EPYC)."]}}